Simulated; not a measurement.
{"formula": "La4MgIr", "space_group": "F-43m", "property": "vacancy", "of": {"defect": "La vacancy", "site": ["La", "24f", 0.3098, 0, 0], "charge": 0}, "method": {"name": "r²SCAN supercell, relaxed in a fixed cell", "program": "dft", "known_error": "In 25 pure metals the vacancy's energy was 0.3 eV from the measured one on average and up to 1.1 eV off; no alloy or metallic compound was checked, and of magnetic compounds only two oxides, whose O vacancies were 0.3 and 0.9 eV too high."}, "notes": ["It is in a supercell of 48 atoms that repeats every 10.2 Å.", "In the compound the chemical potential of La is at most its element's, and wherever it is lower, the vacancy costs less by as much.", "An element's sites are numbered in the order in which the structure lists them.", "The values leave out spin–orbit coupling."], "values": {"formation_energy_with_its_atom_put_in_its_element_eV": 1.46, "the_same_with_no_atom_moved_eV": 1.79, "element_as": "double hcp La (space group P6_3/mmc)", "change_of_net_moment_muB": 0.0}, "structure": {"cell": {"a": 14.417}, "sites": [["La", "16e", 0.0949, 0.0949, 0.0949], ["La", "24f", 0.3098, 0, 0], ["La", "24g", 0.5615, 0.25, 0.25], ["Mg", "16e", 0.3278, 0.3278, 0.3278], ["Ir", "16e", 0.891, 0.891, 0.891]], "relaxed_in": "r²SCAN", "starting_structure": "a calculated one from the Materials Project"}, "ground_state": {"method": "r²SCAN", "program": "dft", "energy_above_hull_meV_per_atom": 0, "magnetic_order": "none"}, "notes_on_the_results": {"notes": ["Of the sites that DFT relaxed, the cheapest is La2.", "Relaxing moves the nearest atoms: 2 Mg by 0.02 Å outwards; 2 Ir by 0.18 Å outwards; 10 La by 0.02 to 0.13 Å inwards.", "A learned potential (PET-OMat) gave DFT its first guesses, and found no other low minimum by pushing the atoms around this vacancy. Also relaxed: La1, 0.68 eV higher (its largest move is La's 1.15 Å and its shortest new contact is Ir–La at 2.96 Å); La3, 0.87 eV higher (its largest move is Ir's 0.30 Å). That comparison is only on the relaxation's coarser k-points."]}, "run_times": {"this_property": ["The learned potential PET-OMat, relaxations of a supercell with a vacancy (47 atoms, 3 defect positions): 30 s on 16 vCPUs (AMD EPYC).", "r²SCAN relaxation in a fixed cell, 7 runs (16 k-points): from 53 s (47 atoms, 5 steps) to 19 min (47 atoms, spin-polarised, 5 steps) on 16 vCPUs, summing to 33 min.", "r²SCAN single point, 14 runs: from 27 s (24 atoms, 6×6×6 k-mesh) to 6.5 min (47 atoms, 16 k-points, spin-polarised) on 16 vCPUs (AMD EPYC), summing to 49 min.", "r²SCAN single point (24 atoms, 32 k-points): 34 s on 4 vCPUs (AMD EPYC).", "Together these used 22 vCPU-hours.", "Its runs, timed or not, include those on the perfect crystal, but not any shared ones behind its element's energy."]}}